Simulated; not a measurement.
{"property": "segregation of a dopant, solute or vacancy to a planar fault", "host": "Ir", "host_structure": "fcc", "fault": "coherent twin boundary on (1 1 1)", "guest": "Se on a site of Ir", "series": ["Guests on sites of Ir at the coherent twin boundary on (1 1 1) in fcc Ir"], "definition": "A segregation energy is that of the cell with the guest at a site, less that with it at the reference, 8.9 Å from the fault's middle. A negative one means that the fault binds the guest.", "method": "r²SCAN, with plane waves and PAW, in a fixed periodic cell of 192 sites, in which the faults lie 18 Å apart and the guest 9.4 Å from its images. The learned potential PET-MAD, which knows no charge, relaxed 15 starts, with the guest or its neighbours pushed off each site. r²SCAN relaxed every atom, from each ideal site, keeping each start's symmetry. The plane waves faded out smoothly about a cutoff of 570 eV, with Gaussian smearing of 0.2 eV, and energies are taken to zero width. It was relaxed on 4×4×1 k-points, and its energy is on 7×7×2. The DFT code's search for lower electronic states ran on each final structure, on the coarser mesh, and included magnetic ones. PBEsol and RPBE repeated the main sites as single points on r²SCAN's structures, at 330 and 330 eV. The structures were scaled by 0.996 for PBEsol and 1.011 for RPBE, which brings the pure host to that functional's own volume. There is no spin–orbit coupling, and no vibration or temperature. Neighbours are listed out to 3.32 Å, or to 1.22 times the nearest one's distance if that is more. As the guest left the centre of a far site, it was also pushed that way at each site where it had stayed at the centre, and relaxed again.", "known_errors": "No segregation energy has been checked directly. The changes that they imply in an intrinsic fault's energy missed their check against four measured alloys of Cu and Ag, with 5 to 10% of solute: all fell, as measured, but the median error was 75% (8 mJ/m²), and the three of Cu fell too far. Wider or longer cells, or denser k-meshes, moved the energies of ten substitutional solutes in nonmagnetic elemental metals by 0.005 eV (5%) on average, and at most by 0.02. Larger cells weren't tried in compounds. A search with three times the starts and no symmetry changed one of 13 cases drawn at random, none of them an interstitial, by over 0.01 eV. That was Ni in TiN, by 0.06, which can leave its site in several directions. A metal's expansion is an estimate, corrected by the finer mesh's stress and a guessed stiffness, and can differ by 0.05 Å from its relaxed structure's.", "doubts": ["Some of these results are doubtful; see the notes after them."], "segregation_energy_on_the_site_nearest_the_fault's_middle_eV": {"r2SCAN": -0.175, "PBEsol": -0.174, "RPBE": -0.165}, "sites": [{"height_ang": 0.0, "segregation_energy_eV": {"r2SCAN": -0.175, "PBEsol": -0.174, "RPBE": -0.165}, "r2SCAN": {"without_the_guest": {"stacking": "hexagonal", "neighbours_ang": "6 Ir at 2.719, 6 Ir at 2.727", "bader_charge_e": -0.02}, "neighbours_ang": "3 Ir at 2.575, 6 Ir at 2.767, 3 Ir at 2.941", "move_off_the_site_ang": 0.23, "bader_charge_e": 0.14, "segregation_on_the_coarser_mesh_eV": -0.168}}, {"height_ang": -2.23, "segregation_energy_eV": {"r2SCAN": -0.138, "RPBE": -0.116}, "r2SCAN": {"without_the_guest": {"stacking": "cubic", "neighbours_ang": "3 Ir at 2.710, 6 Ir at 2.719, 3 Ir at 2.727", "bader_charge_e": 0.01}, "neighbours_ang": "3 Ir at 2.568, 6 Ir at 2.755, 3 Ir at 2.970", "move_off_the_site_ang": 0.24, "bader_charge_e": 0.15, "segregation_on_the_coarser_mesh_eV": -0.149}}, {"height_ang": -4.44, "segregation_energy_eV": {"r2SCAN": 0.019}, "r2SCAN": {"without_the_guest": {"stacking": "cubic", "neighbours_ang": "3 Ir at 2.710, 9 Ir at 2.720", "bader_charge_e": 0.0}, "neighbours_ang": "3 Ir at 2.553, 6 Ir at 2.757, 3 Ir at 2.977", "move_off_the_site_ang": 0.25, "bader_charge_e": 0.15, "segregation_on_the_coarser_mesh_eV": 0.017}}, {"height_ang": -6.66, "segregation_energy_eV": {"r2SCAN": 0.017}, "r2SCAN": {"without_the_guest": {"stacking": "cubic", "neighbours_ang": "12 Ir at 2.720", "bader_charge_e": 0.0}, "neighbours_ang": "3 Ir at 2.580, 6 Ir at 2.756, 3 Ir at 2.960", "move_off_the_site_ang": 0.23, "bader_charge_e": 0.14, "segregation_on_the_coarser_mesh_eV": 0.014}}, {"height_ang": -8.88, "role": "the reference", "stands_at_eV": 0.0, "r2SCAN": {"without_the_guest": {"stacking": "cubic", "neighbours_ang": "12 Ir at 2.719", "bader_charge_e": 0.0}, "neighbours_ang": "3 Ir at 2.575, 6 Ir at 2.757, 3 Ir at 2.961", "move_off_the_site_ang": 0.24, "bader_charge_e": 0.14}}], "change_in_the_fault's_energy_for_each_percent_of_those_sites_mJ_per_m2": {"about": "It's an estimate for dilute guests spread at random, with no segregation. One part sums the energies on the 5 atomic planes of Ir nearest the fault, and is uncertain by about 2.1, from the reference alone. The other is from the fault's own stress, as each per cent changes the lattice by +0.081%, taken as alike along all axes.", "r2SCAN": -11.1, "its_parts": {"from_the_sites": -10.4, "from_the_lattice": -0.7}}, "relaxation_volume_at_the_reference_from_the_cell's_pressure_r2SCAN_ang3": 3.4, "clean_fault_r2SCAN": {"energy_mJ_per_m2": 203, "expansion_along_the_normal_ang": 0.0, "volume_for_each_site_ang3": 14.22}, "perfect_crystal_r2SCAN": {"space_group": "Fm-3m (225)", "unstrained_cell_to_which_the_indices_refer": {"a_ang": 3.845, "b_ang": 3.845, "c_ang": 3.845, "alpha": 90.0, "beta": 90.0, "gamma": 90.0}, "bulk_modulus_at_fixed_shape_and_sites_GPa": 377}, "structures_r2SCAN": {"about": "The atoms are those nearest the guest, in Å from it, with z along the fault's normal.", "cell_ang": [[8.157, -4.709, 0.0], [0.0, 9.419, 0.0], [0.0, 0.0, 35.528]], "at_a_height_of_0.0_ang": ["Se 0.000 0.000 0.000", "Ir -1.386 0.800 -2.018", "Ir 0.000 -1.600 -2.018", "Ir 1.386 0.800 -2.018", "Ir 1.375 2.389 0.240", "Ir 2.757 -0.004 0.240", "Ir -1.382 -2.385 0.240", "Ir 1.382 -2.385 0.240", "Ir -2.757 -0.004 0.240", "Ir -1.375 2.389 0.240", "Ir -1.370 0.791 2.479", "Ir 0.000 -1.582 2.479", "Ir 1.370 0.791 2.479", "Ir -2.712 -1.566 -1.991", "Ir 2.712 -1.566 -1.991", "Ir 0.000 3.132 -1.991", "Ir -2.701 -1.559 2.455", "Ir 2.701 -1.559 2.455", "Ir 0.000 3.118 2.455", "Ir -1.361 -0.786 -4.218", "Ir 0.000 1.572 -4.218", "Ir 1.361 -0.786 -4.218", "Ir -2.721 3.142 -2.010", "Ir 1.361 -3.927 -2.010", "Ir 4.072 2.351 0.231", "Ir 0.000 -4.702 0.231", "Ir -4.072 2.351 0.231", "Ir -2.720 3.139 2.467", "Ir 1.359 -3.925 2.467", "Ir -1.359 -0.785 4.672"], "at_the_reference": ["Se 0.000 0.000 0.000", "Ir 1.388 0.801 -2.015", "Ir 0.000 -1.603 -2.015", "Ir -1.388 0.801 -2.015", "Ir 1.368 2.380 0.252", "Ir 2.745 -0.005 0.252", "Ir -1.377 -2.375 0.252", "Ir 1.377 -2.375 0.252", "Ir -2.745 -0.005 0.252", "Ir -1.368 2.380 0.252", "Ir -1.372 -0.792 2.502", "Ir 1.372 -0.792 2.502", "Ir 0.000 1.584 2.502", "Ir -2.713 -1.566 -1.971", "Ir 2.713 -1.566 -1.971", "Ir 0.000 3.133 -1.971", "Ir 2.700 1.559 2.458", "Ir 0.000 -3.117 2.458", "Ir -2.700 1.559 2.458", "Ir -1.362 -0.786 -4.216", "Ir 1.362 -0.786 -4.216", "Ir 0.000 1.572 -4.216", "Ir 1.361 -3.928 -1.987", "Ir -2.721 3.143 -1.987", "Ir 4.075 2.352 0.243", "Ir 0.000 -4.705 0.243", "Ir -4.075 2.352 0.243", "Ir 2.719 -3.140 2.467", "Ir -1.360 3.925 2.467", "Ir 1.359 0.785 4.694"]}, "notes_on_the_results": {"doubts": ["Every method takes the structures that r²SCAN prefers. At one or more sites, PBEsol prefers another form or spin, so from its own lowest structures its energies would differ."]}, "run_times": ["r²SCAN relaxation of the perfect crystal, in the DFT code (1 atoms): 14 s on 8 vCPUs (AMD EPYC).", "r²SCAN relaxation of a fault, with single points of it and of the perfect crystal, in the DFT code, in which at least one calculation stopped for want of memory (16 atoms): 831 s on 16 vCPUs (AMD EPYC).", "a search of a guest's sites and forms on the learned potential PET-MAD (192 atoms): 97 s on 16 vCPUs (AMD EPYC).", "r²SCAN runs of the wide cell without a guest, in the DFT code (192 atoms): 143 s on 16 vCPUs (AMD EPYC).", "r²SCAN runs of the wide cell without a guest, in the DFT code (192 atoms): 569 s on 32 vCPUs (AMD EPYC).", "r²SCAN relaxation and single point of a guest at one site, in the DFT code, 7 runs (192 atoms): 2,111 to 5,112 s each on 32 vCPUs (AMD EPYC, Intel Xeon).", "PBEsol search for the perfect crystal's volume, in the DFT code (1 atoms): 5 s on 8 vCPUs (AMD EPYC).", "PBEsol single points on r²SCAN's structures, in the DFT code, 3 runs (192 atoms): 2,427 to 7,688 s each on 16 vCPUs (AMD EPYC 9755, Intel Xeon, Intel Xeon Platinum 8488C).", "RPBE search for the perfect crystal's volume, in the DFT code (1 atoms): 4 s on 8 vCPUs (AMD EPYC).", "RPBE single points on r²SCAN's structures, in the DFT code, 3 runs (192 atoms): 2,418 to 5,005 s each on 16 vCPUs (AMD EPYC 9755, Intel Xeon, Intel Xeon Platinum 8488C)."]}